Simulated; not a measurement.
{"formula": "YGa3", "space_group": "R-3m", "property": "electric field gradients and quadrupole couplings", "method": {"name": "r²SCAN", "program": "dft", "known_error": "In our tests on 74 crystals, 83 quadrupole couplings of various elements lay typically 10% from the measured ones, and within 25% four times in five, though small ones can be far off."}, "notes": ["The gradients are for atoms at rest. Vzz is the tensor's principal value of largest size. A coupling is the size of eQVzz/h, for the isotope's tabulated quadrupole moment Q (Stone, IAEA, INDC(NDS)-0833, 2021). A site's number counts its element's sites in the structure's order."], "caution": "Some of these results are doubtful; see the notes after them.", "structure": {"cell": {"a": 6.216, "c": 27.429}, "sites": [["Y", "6c", 0, 0, 0.1319], ["Y", "6c", 0, 0, 0.2877], ["Ga", "18h", 0.1399, 0.8601, 0.4565], ["Ga", "18h", 0.1601, 0.8399, 0.0415]], "relaxed_in": "r²SCAN", "starting_structure": "a guess, made by putting other elements into another crystal's structure, and relaxing or resizing it with learned potentials"}, "values": {"sites": {"Y1": {"Vzz_1e21_V_per_m2": -1.62, "asymmetry": 0.0}, "Y2": {"Vzz_1e21_V_per_m2": -0.88, "asymmetry": 0.0}, "Ga1": {"Vzz_1e21_V_per_m2": 3.69, "asymmetry": 1.0, "isotope": "69Ga", "quadrupole_coupling_size_MHz": 15.3, "highest_NQR_line_MHz": 8.81}, "Ga2": {"Vzz_1e21_V_per_m2": 6.06, "asymmetry": 0.25, "Vzz_axis": "at 43° to its shortest bond (to Ga)", "isotope": "69Ga", "quadrupole_coupling_size_MHz": 25.0, "highest_NQR_line_MHz": 12.7}}}, "ground_state": {"method": "r²SCAN", "program": "dft", "energy_above_hull_meV_per_atom": 22, "magnetic_order": "none"}, "notes_on_the_results": {"notes": ["By Löwdin's projections, Ga1's p orbital along the axis of Vzz holds 0.66 electrons, and the two across it 0.73 each on average; Ga2's p orbital along the axis of Vzz holds 0.57 electrons, and the two across it 0.73 each on average. These counts move charge from anions to cations, so they compare only between sites with like neighbours, and to about 0.03 electron. In our tests an imbalance of under 0.2 electron followed the gradient poorly.", "At Y1 and Y2, a coarser mesh of k-points may change the gradient by up to a quarter, or by 0.04 × 10²¹ V/m² where it is small.", "Where the asymmetry is near 1, Vzz's sign and axis say little.", "The remaining notes are on the crystal's structure and ground state.", "Another structure of this formula, one from the Materials Project in space group P6_3/mmc, lies 14 meV per atom below the crystal."]}, "run_times": {"this_property": ["r²SCAN single point with electric field gradients, 2 runs (16 atoms): 10 s (320 k-points) and 18 s (700 k-points) on 16 vCPUs (AMD EPYC).", "r²SCAN single point (16 atoms, 320 k-points): 12 s on 16 vCPUs (AMD EPYC).", "Together these used 11 vCPU-minutes."]}}